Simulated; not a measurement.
{"series": "Splitting the dimer of B(OMe)Z2, in the gas", "what_changes": "the ligand Z", "about": "These values are gathered from the members' own records, and the series may have further members that aren't given here. A pair of members is compared in the methods that have both. The methods disagree on it if two put it in opposite orders, each by more than any stated margin, and it's otherwise too close to tell if one is within that margin. Signs are counted likewise. A percentage is null where the mean size is within the margin. Agreement between methods doesn't show that they're right.", "quantities": [{"quantity": "the reaction's enthalpy at 298 K, in kJ/mol", "methods_and_checks": ["Single points, in Gaussian bases, on PBE0-D3(BJ) structures, with shared vibrational and spin–orbit terms. CCSD(T) is in a triple-zeta basis, with MP2's correction to quadruple zeta. A member may never have been made. The check that follows covers only the members that are marked as within it. On 20 measured enthalpies of splitting dimers (halides of Li, Na, K, Al, Ga, In, Sn and Fe, and Al2Me6), ωB97M-V is off by a mean of 5 kJ/mol (3.1%), and passes the marks that were set beforehand."], "members": [{"member": "BH2(OMe) (Z = H)", "note": "The dimer is bridged by 2 OMe.", "ωB97M-V": 45.3, "PBE0-D3(BJ)": 50.7, "r²SCAN-D4": 46.6, "ωB97M(2)": 45.0, "CCSD(T)": 46.6}, {"member": "BMe2(OMe) (Z = Me)", "note": "The dimer is bridged by 2 OMe.", "ωB97M-V": 25.3, "PBE0-D3(BJ)": 22.9, "r²SCAN-D4": 19.3, "ωB97M(2)": 24.9, "CCSD(T)": 29.4}, {"member": "BCl2(OMe) (Z = Cl)", "note": "The dimer is bridged by 2 OMe.", "ωB97M-V": 39.4, "PBE0-D3(BJ)": 36.1, "r²SCAN-D4": 28.3, "ωB97M(2)": 38.6, "CCSD(T)": 40.2}], "agreement": {"margin": 4.0, "all methods": {"on_each_member's_sign": {"agree": 3, "disagree": 0}, "on_each_pair's_order": {"agree": 3, "disagree": 0}}, "PBE0-D3(BJ) against ωB97M-V": {"on_each_member's_sign": {"agree": 3, "disagree": 0}, "on_each_pair's_order": {"agree": 3, "disagree": 0}, "mean_difference": -0.1, "mean_absolute_difference_as_percent_of_the_mean_size": 10.1, "mean_absolute_difference_in_changes_between_members_as_percent_of_their_mean_size": 43.5}, "r²SCAN-D4 against ωB97M-V": {"on_each_member's_sign": {"agree": 3, "disagree": 0}, "on_each_pair's_order": {"agree": 3, "disagree": 0}, "mean_difference": -5.27, "mean_absolute_difference_as_percent_of_the_mean_size": 16.7, "mean_absolute_difference_in_changes_between_members_as_percent_of_their_mean_size": 62.0}, "ωB97M(2) against ωB97M-V": {"on_each_member's_sign": {"agree": 3, "disagree": 0}, "on_each_pair's_order": {"agree": 3, "disagree": 0}, "mean_difference": -0.5, "mean_absolute_difference_as_percent_of_the_mean_size": 1.4, "mean_absolute_difference_in_changes_between_members_as_percent_of_their_mean_size": 2.5}, "CCSD(T) against ωB97M-V": {"on_each_member's_sign": {"agree": 3, "disagree": 0}, "on_each_pair's_order": {"agree": 3, "disagree": 0}, "mean_difference": 2.07, "mean_absolute_difference_as_percent_of_the_mean_size": 5.6, "mean_absolute_difference_in_changes_between_members_as_percent_of_their_mean_size": 16.5}}}]}